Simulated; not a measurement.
{"formula": "Mg2TaN3", "space_group": "Cmc2_1", "property": "spin–orbit splittings at the band edges", "method": {"name": "r²SCAN with spin–orbit coupling", "program": "dft", "known_error": "In our tests on 11 semiconductors with no atom heavier than tellurium, r²SCAN's split-off energies were typically 5% under the measured ones (in Carrier and Wei, arXiv:cond-mat/0403409), while its gaps are usually too narrow, and its spin splittings have had only one test against measurement (Sakano et al., arXiv:1205.3005)."}, "notes": ["The bands, and so the gap, were made self-consistent with spin–orbit coupling, with no atom moved.", "Coordinates of k are in the reciprocal axes of the conventional cell.", "The remaining notes are on the crystal's structure and ground state.", "The gap in r²SCAN is typically 20 to 30% too narrow, by our tests."], "structure": {"cell": {"a": 10.123, "b": 5.94, "c": 5.259}, "sites": [["Mg", "8b", 0.1696, 0.1612, 0], ["Ta", "4a", 0, 0.3321, 0.4995], ["N", "4a", 0, 0.3498, 0.876], ["N", "8b", 0.1557, 0.176, 0.3994]], "relaxed_in": "r²SCAN", "starting_structure": "a calculated one from the Materials Project"}, "values": {"r²SCAN_gap_without_the_coupling_eV": 3.42, "r²SCAN_gap_with_the_coupling_eV": 3.37, "valence_top_at": "near k = (0.17, 0, 0.5)", "conduction_bottom_at": "zone-boundary point k = (1, 0, 0)", "valence_spin_splitting_meV": 16, "conduction_spin_splitting_meV": 0, "conduction_spin_splitting_coefficient_α_eV_Å": "under 0.05"}, "ground_state": {"method": "r²SCAN", "program": "dft", "energy_above_hull_meV_per_atom": 53, "magnetic_order": "none"}, "notes_on_the_results": {"notes": ["Without the coupling, neither edge is a threefold level that lies clear of the other bands, so no split-off energy is given.", "Spins at the valence edge: the next level's spin isn't opposed to the edge's. The edge and the nearest level with an opposed spin lie 16 meV apart. The edge lies 0.103 Å⁻¹ from the zone-boundary point k = (0, 0, 0.5), where time reversal makes them meet, and 6.9 meV higher than the band there. At that point the level is fourfold, or nearly, so no one linear coefficient describes it. In the directions that were tried, a step of 0.004 Å⁻¹ parts the two levels nearest the gap as an α of up to 0.06 eV Å would, which doesn't count.", "Spins at the conduction edge: the band's two branches lie within 1 meV of each other. Near the zone-boundary point k = (1, 0, 0) they have no splitting that is linear in k, or one with a coefficient under 0.05 eV Å. The fit gives about 0.040, which is too small to be resolved here.", "The remaining notes are on the crystal's structure and ground state.", "The crystal lies 53 meV per atom above another structure of this formula, one built by analogy with a form of Mg₂NbN₃, in space group C2/m."]}, "run_times": {"this_property": ["r²SCAN+SOC single point with band energies (12 atoms, 72 k-points, with a search for the band edges over many further k-points): 22 s on 16 vCPUs (AMD EPYC)."]}}